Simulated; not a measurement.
{"formula": "Sr2FeWO6", "space_group": "P2_1/c", "property": "electric field gradients and quadrupole couplings", "method": {"name": "r²SCAN+U (U = 2.5 eV on Fe and 3 eV on W)", "program": "dft", "known_error": "In our tests on 74 crystals, none a known magnet or with a U, 83 quadrupole couplings lay typically 10% from the measured ones, but small ones can be far off, and in four salts with nearly degenerate d orbitals Fe's Mössbauer splittings were mostly 1.6 to 3 times too large."}, "notes": ["The gradients are for atoms at rest. Vzz is the tensor's principal value of largest size. A coupling is the size of eQVzz/h, for the isotope's tabulated quadrupole moment Q (Stone, IAEA, INDC(NDS)-0833, 2021). A site's number counts its element's sites in the structure's order.", "Spin–orbit coupling is left out, which can move the gradients at and beside W. In our tests it moved some heavy elements' by next to nothing, and Bi's in Bi₂Se₃ by over half.", "We haven't compared a gradient at W with measurement, so the known error doesn't cover it.", "The gradients are those of the magnetic state, whose order, uneven filling of the orbitals or slight distortion can give a site a gradient or an asymmetry that the structure's symmetry forbids. Where it makes a site's atoms differ, the largest is given. An NQR line leaves out the hyperfine field of that order, which would split it.", "The remaining notes are on the crystal's structure and ground state.", "In our tests on oxides, the gap in r²SCAN with a U missed measured ones by 0.5 eV on average, and was about as often too wide as too narrow.", "r²SCAN+U can choose the wrong magnetic order, or give one to a crystal that really has none."], "caution": "The crystal's structure or ground state is in some doubt; see the notes after the results.", "values": {"sites": {"Sr": {"Vzz_1e21_V_per_m2": -3.7, "asymmetry": 0.57, "isotope": "87Sr", "quadrupole_coupling_size_MHz": 27.3, "highest_NQR_line_MHz": 4.42}, "Fe": {"Vzz_1e21_V_per_m2": 16.5, "asymmetry": 0.22}, "W": {"Vzz_1e21_V_per_m2": 6.04, "asymmetry": 0.39}, "O1": {"Vzz_1e21_V_per_m2": 2.74, "asymmetry": 0.28, "Vzz_axis": "along its bonds to Fe and W", "isotope": "17O", "quadrupole_coupling_size_MHz": 1.7, "highest_NQR_line_MHz": 0.501}, "O2": {"Vzz_1e21_V_per_m2": 2.07, "asymmetry": 0.48, "Vzz_axis": "towards a neighbouring W", "isotope": "17O", "quadrupole_coupling_size_MHz": 1.28, "highest_NQR_line_MHz": 0.369}, "O3": {"Vzz_1e21_V_per_m2": 2.14, "asymmetry": 0.42, "Vzz_axis": "at 13° to its shortest bond (to W)", "isotope": "17O", "quadrupole_coupling_size_MHz": 1.32, "highest_NQR_line_MHz": 0.384}}}, "structure": {"cell": {"a": 5.7, "b": 5.678, "c": 9.703, "beta": 126.09}, "sites": [["Sr", "4e", 0.2531, 0.0238, 0.749], ["Fe", "2a", 0, 0, 0], ["W", "2d", 0.5, 0, 0.5], ["O", "4e", 0.198, 0.0064, 0.258], ["O", "4e", 0.2725, 0.7108, 0.0318], ["O", "4e", 0.3222, 0.2376, 0.0304]], "relaxed_in": "r²SCAN+U (U = 2.5 eV on Fe and 3 eV on W)", "starting_structure": "a measured one from the Crystallography Open Database"}, "ground_state": {"method": "r²SCAN+U", "program": "dft", "energy_above_hull_meV_per_atom": 0, "magnetic_order": "antiferromagnetic"}, "notes_on_the_results": {"notes": ["By Löwdin's projections, O1's p orbital along the axis of Vzz holds 1.64 electrons, and the two across it 1.69 each on average; O2's p orbital along the axis of Vzz holds 1.64 electrons, and the two across it 1.68 each on average; O3's p orbital along the axis of Vzz holds 1.64 electrons, and the two across it 1.68 each on average. These counts move charge from anions to cations, so they compare only between sites with like neighbours, and to about 0.03 electron. In our tests an imbalance of under 0.2 electron followed the gradient poorly.", "The remaining notes are on the crystal's structure and ground state.", "The lowest calculated mixture of competing phases rests on the fitted energy of Fe, with which that metal's compounds are usually off by 0.1 eV for each of its atoms, and seldom by over 0.3. Alloys and other metal-rich compounds of Fe are left out in r²SCAN+U, and one of them might lower the mixture.", "The electrons with a U may settle in several states, and this is the lowest that a search found in this cell."]}, "run_times": {"this_property": ["r²SCAN+U single point with electric field gradients (40 atoms, 80 k-points, spin-polarised): 30 s on 16 vCPUs (AMD EPYC).", "r²SCAN+U single point (40 atoms, 80 k-points, spin-polarised): 68 s on 16 vCPUs (AMD EPYC).", "Together these used 26 vCPU-minutes."]}}